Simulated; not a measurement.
{"fragment": "CH", "formula": "CH", "face": "Ti₅Si₃(0001)", "about": "Part of a network of reactions for the thermal atomic layer deposition of Ti5Si3 on itself. The slab was cut from the crystal at rev-vdW-DF2's lattice (a = 7.444, c = 5.105 Å), and is 7.7 Å thick, with its lowest 53% of atoms held and Si and Ti outermost. In rev-vdW-DF2 it had the lowest surface energy of 13 endings of 3 low-index faces that aren't polar, each in its smallest cell, at chemical potentials midway between those of the film's equilibria with its two neighbouring solids. It's a magnet in rev-vdW-DF2, with up to 0.3 μB on an atom, and the learned potentials that proposed its structures take no spin. In rev-vdW-DF2's tests of this slab with Cl, CO and an adatom, a finer k-mesh than the energies' moved an energy of adsorption by up to 0.005 eV (0.2%), and more held layers by 0.08 eV (3.8%), where the percentages are of those energies' mean size. The moments lie in the slab's held underside, and the calculated crystal has none. They vary by a few μB a cell with the method and the k-mesh, at little cost in energy. r²SCAN+rVV10 would make the clean slab a stronger magnet, and 10 meV an atom lower than without spin, but that state isn't used.", "method": "Plane-wave PAW DFT. rev-vdW-DF2 made the structures and vibrations, from starts that learned potentials proposed, and r²SCAN+rVV10, optB88-vdW and RPBE are single points on those structures. optB88-vdW is close kin to rev-vdW-DF2, so their agreement shows little, and RPBE has no dispersion, so it binds large fragments too weakly. A star marks what is adsorbed. Each fragment is alone in its cell on a clean face, where a film that grows is crowded and rough. Energies are electronic, with no zero-point energy unless they say so. The slab is Ti54Si36, with its lowest 48 atoms held, in a cell of 1.44 nm² by 22.5 Å, with a dipole correction. Its k-mesh is 2×2 shifted for structures and 3×3 shifted for energies, which are extrapolated from a Gaussian smearing of 0.2 eV. Each energy had a search for lower electronic states. rev-vdW-DF2's also tested for a magnet, and the other methods have spin only where it found one. Free molecules and solids were relaxed in rev-vdW-DF2 too, in cells and meshes of their own, and each method has one cutoff for them and the slab. Atoms count as bonded within 1.22 times the sum of their covalent radii plus 0.1 Å, and hollows of different stacking aren't told apart. Wavenumbers are with the slab held still, so by the reduced mass the stretch of a bond to one of its atoms is too low, by up to about half where that atom is much the lighter.", "search": "The learned potential PET-MAD relaxed 32 starts, which were made by docking it at random sites. It then tried 16 changes to the lowest. Another learned potential relaxed 48 more starts. DFT relaxed 2 of the proposed structures.", "known_errors": ["Against 9 binding energies of H, O and small molecules on Ru, Rh and Ir, derived from measurements, the mean absolute error was 0.33 eV (29% of the mean size) in rev-vdW-DF2, 0.49 (43%) in r²SCAN+rVV10, 0.33 (29%) in optB88-vdW and 0.29 (25%) in RPBE. In rev-vdW-DF2, all of them were too strong. RPBE's error is mostly that of NH₃ and two alkanes, which it binds too weakly or not at all. In rev-vdW-DF2, 7 differences between them of over 0.2 eV (0.61 on average) were 25% off, and 100% had the right sign. So rev-vdW-DF2 missed our pass mark (0.2 eV and 25%, with differences under 50% off and 85% right in sign). Trends between faces are barely tested. No measured case had a halogen, a precursor or a large ligand, or was on Mo or a compound.", "A random 75 early fragments were searched again, about three times as hard and from another seed. In rev-vdW-DF2 that found a state over 0.1 eV lower (3% of a mean formation energy) in 6 of them, by at most 0.8 eV. The larger ones among them had had about 50 to 65 starts on PET-MAD, where later ones have 112."], "formation_energy_eV": {"reaction": "CH4(g) → CH* + 1.5 H2(g)", "rev-vdW-DF2": 0.3, "r²SCAN+rVV10": 0.34, "optB88-vdW": 0.31, "RPBE": 0.76, "range": "0.46 eV, 108% of their mean size (0.04 eV without RPBE)", "signs": "agree"}, "in_rev-vdW-DF2": {"bonded": "C to 1 Si and 3 Ti", "bonds_to_the_slab_Å": {"C1–Ti(s)": [2.04, 2.04, 2.56], "C1–Si(s)": [2.08]}, "own_bonds_Å": {"C1–H2": 1.11}, "bader_charge_e": -1.4, "bader_charges_e": {"C1": -1.44, "H2": 0.04}, "work_function_eV": {"clean": 4.54, "with_it": 4.47}, "d_band_centre_of_the_bonded_atoms_when_clean_eV": 0.95, "moment_of_the_cell_μB": {"clean": 2.07, "with_it": 2.89}, "largest_move_of_a_slab_atom_Å": 0.37, "wavenumbers_cm-1": "264 321 480 520 728 2904", "poses_and_their_eV_above_it_on_the_structures_mesh": [["C to 1 Si and 3 Ti", 0.0], ["C to 3 Ti", 0.11]], "structure_Å": "C1 0.00 0.00 0.88; H2 0.00 -0.03 1.99; Ti(s) 0.00 -2.32 -0.19; Ti(s) -1.74 0.08 -0.17; Ti(s) 1.74 0.08 -0.17; Si(s) 0.00 1.92 0.06"}, "doubts": ["Some of these results are doubtful; see the notes after them."], "notes_on_the_results": {"doubts": ["It has no spin in r²SCAN+rVV10, which would make the slab a stronger magnet. Its energy includes rev-vdW-DF2's change with spin less the clean slab's, of -0.02 eV.", "It had the program's warning on its electronic state: unconfirmed state."]}, "run_times": ["a search for a fragment's poses with the learned potential PET-MAD (92 atoms): 285 s on 16 vCPUs (Intel Xeon).", "relaxations with a learned potential, and not DFT (92 atoms): 8 s on one shared H100.", "rev-vdW-DF2 relaxation of a slab, 3 runs (90 to 92 atoms): 360 to 535 s each on 16 vCPUs (AMD EPYC, Intel Xeon).", "rev-vdW-DF2 single point on a slab, with a search for lower electronic states, 5 runs (90 to 92 atoms): 109 to 2,087 s each on 16 vCPUs (AMD EPYC, Intel Xeon).", "r²SCAN+rVV10 single point on a slab, with a search for lower electronic states, 2 runs (90 to 92 atoms): 187 to 429 s each on 16 vCPUs (AMD EPYC, Intel Xeon).", "optB88-vdW single point on a slab, with a search for lower electronic states, 2 runs (90 to 92 atoms): 1,603 to 3,064 s each on 16 vCPUs (Intel Xeon).", "RPBE single point on a slab, with a search for lower electronic states, 2 runs (90 to 92 atoms): 799 to 951 s each on 16 vCPUs (AMD EPYC).", "rev-vdW-DF2 force constants of an adsorbate by finite differences in the DFT code (92 atoms): 711 s on 16 vCPUs (AMD EPYC)."]}